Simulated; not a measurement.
{"formula": "Cu2AlBS4", "space_group": "I-4", "property": "large polarons", "method": {"name": "r²SCAN, by Fröhlich's model and Feynman's solution of it, from the band masses, the Born charges and the vibrations at Γ", "program": "dft", "known_error": "In our tests on six simple semiconductors and halides, the electrons' coupling lay within 20% of the value that follows from measurements in five (listed by Devreese, arXiv:cond-mat/0004497) and was half of it in CuCl (whose measured phonon we took from memory), and holes, edges of d or f bands and compounds of Pb, Bi or Po weren't tested."}, "notes": ["Masses are in electron masses, at the polar phonons' energy from each band edge, and α is the Fröhlich coupling. The model leaves out short-range forces, which can trap a carrier whatever its α.", "Here k is in the reciprocal vectors of the cell that is given.", "The remaining notes are on the crystal's structure and ground state.", "r²SCAN puts Cu's and Ag's filled d levels too high, so such a compound's gap is typically 0.6 to 1.1 eV too narrow, and can close."], "values": {"electron_frohlich_coupling": 0.328, "electron_polaron_binding_meV": 19, "electron_polaron_mass_m_e": 0.51, "hole_frohlich_coupling": 0.558, "hole_polaron_binding_meV": 32, "hole_polaron_mass_m_e": 1.6, "mean_longitudinal_polar_phonon_meV": 58}, "structure": {"cell": {"a": 5.122, "c": 9.85}, "sites": [["Cu", "2a", 0, 0, 0], ["Cu", "2c", 0, 0.5, 0.25], ["Al", "2b", 0, 0, 0.5], ["B", "2d", 0, 0.5, 0.75], ["S", "8g", 0.2192, 0.2794, 0.6362]], "relaxed_in": "r²SCAN", "starting_structure": "a calculated one, made by putting other elements into a structure from the Materials Project or the Crystallography Open Database and relaxing it with the learned potential PET-OMat"}, "ground_state": {"method": "r²SCAN", "program": "dft", "energy_above_hull_meV_per_atom": 12, "magnetic_order": "none"}, "notes_on_the_results": {"notes": ["ε∞ is 6.79 and ε₀ is 8.54, and 1/ε∞ − 1/ε₀, as a mean over directions, is 0.0301. The longitudinal polar modes that screen most lie between 32 and 78 meV.", "Electrons, at Γ: the conductivity mass is 0.48, and α uses ⟨√m⟩² = 0.48. Summed over the polar modes, α is 0.33, and with a mean phonon of 58 meV the length √(ħ/2mω) is 11.7 Å. The polaron is bound by 19.0 meV, and its mass is 0.51.", "Holes, at Γ: the conductivity mass is 1.4, and α uses ⟨√m⟩² = 1.4. Summed over the polar modes, α is 0.56, and with a mean phonon of 58 meV the length √(ħ/2mω) is 6.8 Å. The polaron is bound by 32.3 meV, and its mass is 1.6. By direction and band, the masses run from about 0.50 to 2.6 or more, so one mass stands for them only roughly. Another valley at a point near k = (0.56, 0.03, 0), 0.14 eV further from the gap, is left out.", "Each band within 0.12 eV of an edge is calculated out to 0.4 Å⁻¹ from it, and interpolated smoothly between the calculated directions. The conductivity mass is from the carriers' mean squared speed in those bands, by Boltzmann's weights. Their kT is set to two fifths of the phonons' energy, so that a parabolic band's current would be carried at that energy.", "For the coupling and the range of masses, a band is taken as a parabola in each direction, which understates α and the polaron's mass where it flattens further out. Where it doesn't reach the phonons' energy, the parabola is fitted where it comes nearest to that, and is rough. In the coupling, a split-off band counts by its Boltzmann factor at 300 K, or is left out if it's over 0.04 eV away and flat in some direction. A polaron's mass is the conductivity mass times the factor that Feynman's whole solution gives for the ellipsoid that best fits its band."]}, "run_times": {"this_property": ["r²SCAN DFPT Γ-point phonons, permittivity and Born charges with their ground state (8 atoms, 128 k-points, 128-point k-mesh for the density and further k-points of its own for the field's response): 17 s on 16 vCPUs (AMD EPYC).", "r²SCAN single point with band energies, 5 runs (8 atoms, 75 k-points): from 6 s (bands at 10 k-points) to 21 s (bands at 169 k-points) on 4 vCPUs, summing to 56 s.", "Together these used 8.3 vCPU-minutes."]}}